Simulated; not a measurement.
{"formula": "C5H12N2S", "space_group": "C2/c", "property": "relaxed structure and formation energy", "method": {"name": "r²SCAN+rVV10", "program": "dft", "known_error": "On molecular and organic crystals with hydrogen in our tests, none with a Hubbard U, it put 14 formation energies 0.1 eV per atom below their measured enthalpies, and made volumes 5% too small, on average. Its competing phases and elements may have used any of our builds. Put on one zero, their energies agreed within 0.13 meV per atom in nine of ten, but about one magnetic run in fifty ended in another state."}, "notes": ["The hull is built from a list of measured and predicted phases of these elements, in the same method. Most of those were relaxed by a learned potential and then loosely by DFT, which in a few left the potential's cell as it was.", "The formation energy leaves out zero-point energy, which matters with so much hydrogen.", "The cohesive energy is relative to free atoms, and not to free molecules.", "An organic compound can lie far above the hull and still keep, since its bonds change only over high barriers.", "The groups are judged by their atoms' distances, and leave out bonds to metals.", "A label such as C1 counts that element's sites, in the structure's order.", "The formation energy is relative to graphite, H₂ molecules, N₂ molecules and orthorhombic S₈.", "In a crystal of molecules, the gap in r²SCAN+rVV10 was typically 35 to 45% narrower than by G₀W₀ in our tests."], "values": {"formation_energy_eV_per_atom": -0.125, "energy_above_hull_meV_per_atom": 147, "cohesive_energy_eV_per_atom": 4.09, "band_gap_eV": 3.37, "gap_is_direct": false, "least_direct_gap_eV": 3.47, "density_g_per_cm3": 1.29, "volume_Å3_per_atom": 8.5, "magnetic_order": "none", "covalent_groups_of_non_metals_per_formula_unit": {"C5H12N2S": 1}, "dimensions_of_bonding": 0, "is_polar": false, "nearest_neighbours_Å": {"C–H": 1.09, "C–N": 1.36, "C–S": 1.69}, "neighbours": {"C1": "2 N at 1.36 Å (116° apart) and 1 S at 1.69 Å", "C2 and C3": "3 H at 1.09 to 1.10 Å and 1 N at 1.45 to 1.46 Å", "H1, H2, H3, H4, H5 and H6": "1 C at 1.09 to 1.10 Å", "N": "3 C (1 at 1.36, 1 at 1.45 and 1 at 1.46 Å)", "S": "1 C at 1.69 Å"}, "lowest_mixture_of_other_formulas": [{"formula": "(NH4)2S", "space_group": "Fm-3m", "share_of_atoms": 0.55, "formation_energy_eV_per_atom": -0.377, "structure_is_from": "OQMD"}, {"formula": "CH4", "space_group": "I-43m", "share_of_atoms": 0.25, "formation_energy_eV_per_atom": -0.258, "structure_is_from": "the Materials Project"}, {"formula": "C", "share_of_atoms": 0.2}], "energy_above_that_mixture_meV_per_atom": 147}, "measured": ["Measured at 100 K: a = 5.462 Å, b = 12.035 Å, c = 10.931 Å and β = 95.64° (Jones et al., Acta Crystallographica B, 2013; COD 2105484). The relaxed volume is 4.9% smaller. In the measured cell, the relaxed fractional coordinates put every atom but H within 0.06 Å of its measured place, and every H within 0.19 Å. A measured place of H is often rough, above all where it was found with X-rays, which hardly see H and put it too near the atom that it is bonded to.", "Measured: volume 8.94 Å³/atom (100 K, diffraction)."], "structure": {"cell": {"a": 5.273, "b": 11.979, "c": 10.82, "beta": 95.93}, "sites": [["C", "4e", 0, 0.036, 0.25], ["C", "8f", 0.0133, 0.2005, 0.114], ["C", "8f", 0.1901, 0.4533, 0.9037], ["H", "8f", 0.026, 0.1886, 0.4866], ["H", "8f", 0.049, 0.3892, 0.9189], ["H", "8f", 0.0971, 0.477, 0.3531], ["H", "8f", 0.1468, 0.2699, 0.1319], ["H", "8f", 0.1628, 0.2211, 0.347], ["H", "8f", 0.2247, 0.0179, 0.0052], ["N", "8f", 0.1199, 0.0963, 0.1671], ["S", "4e", 0, 0.8947, 0.25]], "relaxed_in": "r²SCAN+rVV10", "before_relaxation": {"source": "a measured one from the Crystallography Open Database", "space_group": "C2/c", "cell": {"a": 5.462, "b": 12.035, "c": 10.931, "beta": 95.64}, "sites": [["C", "4e", 0, 0.0348, 0.25], ["C", "8f", 0.0159, 0.1994, 0.1159], ["C", "8f", 0.1974, 0.4552, 0.9016], ["H", "8f", 0.0094, 0.1931, 0.4738], ["H", "8f", 0.0696, 0.4002, 0.9138], ["H", "8f", 0.1232, 0.481, 0.3563], ["H", "8f", 0.1312, 0.2601, 0.1385], ["H", "8f", 0.1417, 0.2148, 0.3517], ["H", "8f", 0.2255, 0.0201, 0.0182], ["N", "8f", 0.1171, 0.0948, 0.1681], ["S", "4e", 0, 0.8942, 0.25]]}}, "notes_on_the_results": {"notes": ["DFT reaches this structure both by itself and after a learned potential has taken the relaxation's first steps. No distortion of lower symmetry was looked for, except any that an order of spins or orbitals brings, so the crystal may be unstable against one.", "The strongest bonds, judged by their lengths, form separate C₅H₁₂N₂S groups, and the shortest contact between those is H–H at 2.36 Å. Between atoms other than H it is C–C at 3.24 Å.", "Another structure of this formula, in space group P2_1/c, made of separate C₅H₁₂N₂S molecules whose atoms are bonded differently, lies 54 meV per atom below the crystal. That structure has a formation energy of −0.179 eV per atom and 8.7 Å³ per atom, and is listed with 80 atoms in its primitive cell. On its own mesh of k-points, that structure's gap is 4.2 eV in r²SCAN+rVV10.", "The relaxed crystal is itself among the listed phases, and the Materials Project or the COD lists a sample in its space group.", "No moments survive from a start with parallel spins.", "The band gap is indirect, from Γ to a point near k = (0.46, 0, −0.34). The least direct gap lies at a point near k = (0.33, 0, −0.33). Here k is in the reciprocal axes of the conventional cell."]}, "run_times": {"relaxation_and_ground_state": ["The learned potential PET-MAD, first guess at the structure, which DFT may not use (40 atoms): 14 s on 4 vCPUs (Intel Xeon).", "r²SCAN+rVV10 single point, 2 runs (40 atoms, 30 k-points, spin-polarised): 7 s each on 16 vCPUs (AMD EPYC).", "r²SCAN+rVV10 relaxation, 5 runs (40 atoms): from 5 s (30 k-points, 2 steps) to 13 s (24 k-points, 9 steps) on 16 vCPUs (AMD EPYC), summing to 52 s.", "r²SCAN+rVV10 single point with band energies, 3 runs (40 atoms, 30 k-points): from 5 s (bands at 15 k-points) to 8 s (bands at 35 k-points) on 16 vCPUs (AMD EPYC), summing to 20 s.", "Together these used 24 vCPU-minutes."]}}